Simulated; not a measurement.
{"what": "The least recoil energy that knocks MoCl₂ off a surface, as in sputtering and in the ion step of plasma atomic layer etching", "surface": "bare Mo(110), then modified (added Cl: 6 in the cell, or 7.2 per nm²)", "kick": "It's given to the group MoCl₂, led by its Mo, with ligands that it shared with its neighbours, along the outward normal. All its atoms get the same velocity, whereas a real collision usually hits one. Of a recoil of the Mo alone, only 58% would be the motion of the group as a whole, so its threshold could be quite different.", "series": "Other records change the material, its ending, the modifier, its coverage, the kicked atoms or the angle.", "method": "Born–Oppenheimer molecular dynamics in plane-wave PAW DFT, with r²SCAN in VASP, a cutoff of 400 eV and no dipole correction. It has a shifted 2×2 mesh, Gaussian smearing of 0.2 eV, whose free energy it follows, and the PAW files Cl and Mo.", "search": "The kicked atoms are given one common velocity, and the rest start still, at 0 K. Velocity Verlet moves them on VASP's forces, with no thermostat and a time step that keeps each move under about 0.1 Å. As bonds stretch, the electrons are solved again from spin-polarised starts, and a lower state is taken. A trial near the threshold then goes back to about where that state became the lower. The energy that it still gains is added to the outward motion of the kicked atoms and their ligands. A trial ends once the leading atom has turned back, or has come clear, with whatever it carries, by 2.5 Å more than the covalent radii's sum and at least 4 Å, or by 0.8 Å less once it's over the whole slab and pulled by under 0.2 eV/Å. One that does neither in 1.6 ps or 700 steps, or that nears the slab's next image, counts as not leaving. One that is clear counts as leaving if it has energy to spare. That is its kinetic energy along the normal, less the binding that remains and the numerical drift of the total energy, of which a hot molecule, or one with atoms that weren't kicked, is charged only its rise's share. The binding comes from the slab and the fragment calculated apart, each neutral and as it stands. Kicks are tried until one that takes it off and one that doesn't lie within 6%. That assumes that a stronger kick never does less, which can fail where the atom runs into others or can take them with it. Where that seemed likely, a weaker kick was tried too.", "limits": "This is one site and one direction, and counts only the first flight. What leaves is taken to be neutral, and the electrons stay in their lowest state that was found. Their total spin is free to change, which a real flight may be too quick for, and would then cost more. There are no vibrations, which would spread the threshold, and no spin–orbit coupling, which would lower it for a heavy open-shell atom. It isn't the ion energy at which sputtering begins, since an ion passes on only part of its energy, and that has to be turned outwards.", "check_against_measurements": "Three thresholds in r²SCAN were checked against electron-beam damage. A threshold's largest part is the energy to free an atom, which was checked by 24 elements' cohesive energies, without zero-point or spin–orbit terms. In r²SCAN those are a mean of 0.36 eV (6%) off, and the differences between elements 0.51 eV (25%), of which 94% have the right sign. The three thresholds meet the marks that were set beforehand, but those differences miss theirs, of 20%, so a comparison between elemental solids is rough. Mo's own cohesive energy is 5.70 eV, 16.5% under the measured one (Kittel, 2005). Its bonds to other elements weren't checked.", "slab": "Mo₆₀Cl₆, over 84 Å². The slab was cut from the bulk crystal, with 5 atomic layers. The lowest 2 are held at the bulk's places. The modified layer is the lowest, in r²SCAN+rVV10 in our DFT code, of those that learned potentials proposed after 11,795 trial structures. A plasma leaves a layer that is less ordered, and often thicker. Its lattice is r²SCAN+rVV10's, from our DFT code. Its free atoms were relaxed in r²SCAN in VASP, to a largest force of 0.03 eV/Å.", "threshold_in_r²SCAN": {"eV": 9.46, "between_eV": [9.315, 9.827], "found": "where the spare energy vanishes, by interpolation", "the_Mo_leaves_just_above_it_as": "MoCl₂", "ratio_to_the_frozen_removal_energy": 0.92}, "the_kicked_atoms": {"about": "In r²SCAN, before the kick. Bonds are judged by distance, up to 1.25 times the covalent radii's sum, but none is counted between a compound's cations, and only one for an H on a non-metal. Bader's charges scatter by about 0.1 e between like atoms.", "kicked_mass_Da": 166.9, "depth_of_the_Mo_under_the_highest_atom_Å": 1.9, "bonds_to_the_rest_Å": {"Mo–Mo": [2.62, 2.62, 2.73, 2.74, 2.83, 2.83, 3.06, 3.17, 3.18, 3.18], "Cl–Mo": [2.47, 2.48, 2.56, 2.57]}, "bonds_within_the_group_Å": {"Mo–Cl": [2.67, 2.68]}, "Bader_charges_e": {"the_kicked_Mo": 0.24, "the_whole_group": -0.92, "mean_of_the_atoms_that_hold_it": {"Mo": 0.16}}}, "frozen_removal_energy": {"about": "The energy to take the kicked atoms far away with every atom frozen, theirs and the slab's, as single points on the r²SCAN structure. The slab and the free atoms are each neutral, and each the lowest that a few starting spins led to. The other methods start from r²SCAN's electronic states, and only rVV10 has long-range dispersion. Nothing relaxes, so it's more than a desorption energy.", "eV": {"r²SCAN": 10.29, "r²SCAN+rVV10": 11.04, "PBEsol": 11.77, "RPBE": 8.84}, "the_methods": "agree that it costs energy", "spread_eV": 2.93, "spread_%_of_r²SCAN's": 28.4, "moments_in_r²SCAN_μB": {"free MoCl₂": 4, "the slab that is left": 0.0}}, "trials_in_r²SCAN": [{"kick_eV": 9.315, "outcome": "MoCl₂ comes clear, but would fall back", "after_fs": 405, "steps_calculated": 116, "highest_rise_of_the_group's_centre_Å": 4.05, "kinetic_energy_along_the_normal_eV": 0.02, "binding_that_remains_eV": 0.18, "spare_eV": -0.16, "drift_of_the_total_energy_%_of_the_kick": 0.1}, {"kick_eV": 9.827, "outcome": "MoCl₂ leaves", "after_fs": 298, "steps_calculated": 78, "highest_rise_of_the_group's_centre_Å": 4.3, "drift_of_the_total_energy_%_of_the_kick": 0.2}, {"kick_eV": 14.71, "outcome": "MoCl₂ leaves", "after_fs": 148, "steps_calculated": 58, "highest_rise_of_the_group's_centre_Å": 4.43, "kinetic_energy_along_the_normal_eV": 5.28, "binding_that_remains_eV": 0.12, "spare_eV": 5.13, "gained_by_changes_of_spin_state_eV": 0.01, "drift_of_the_total_energy_%_of_the_kick": 0.2}], "tests_of_the_method": {"The frozen removal energy in r²SCAN on a shifted 4×4 mesh": {"eV": 10.29, "difference_eV": 0.0, "difference_%": 0.0}}, "structure": {"about": "In Å, with atoms counted from 0.", "cell": [[10.428, 0.0, 0.0], [-3.792, 8.044, 0.0], [0.0, 0.0, 24.8]], "symbols": ["Mo", "Mo", "Mo", "Mo", "Mo", "Mo", "Mo", "Mo", "Mo", "Mo", "Mo", "Mo", "Mo", "Mo", "Mo", "Mo", "Mo", "Mo", "Mo", "Mo", "Mo", "Mo", "Mo", "Mo", "Mo", "Mo", "Mo", "Mo", "Mo", "Mo", "Mo", "Mo", "Mo", "Mo", "Mo", "Mo", "Mo", "Mo", "Mo", "Mo", "Mo", "Mo", "Cl", "Cl", "Cl", "Mo", "Mo", "Mo", "Mo", "Mo", "Mo", "Mo", "Mo", "Mo", "Mo", "Mo", "Mo", "Mo", "Mo", "Mo", "Mo", "Mo", "Mo", "Cl", "Cl", "Cl"], "positions": [[-0.474, 4.692, 2.0], [0.0, 7.373, 2.0], [1.422, 0.67, 2.0], [1.896, 3.352, 2.0], [2.37, 6.033, 2.0], [4.266, 2.011, 2.0], [4.74, 4.692, 2.0], [5.214, 7.373, 2.0], [6.636, 0.67, 2.0], [7.11, 3.352, 2.0], [-2.844, 6.033, 2.0], [-0.948, 2.011, 2.0], [0.948, 5.362, 4.223], [5.214, 0.0, 4.223], [2.844, 1.341, 4.223], [3.318, 4.022, 4.223], [3.792, 6.703, 4.223], [5.688, 2.681, 4.223], [6.162, 5.362, 4.223], [0.0, 0.0, 4.223], [8.058, 1.341, 4.223], [-1.896, 4.022, 4.223], [-1.422, 6.703, 4.223], [0.474, 2.681, 4.223], [2.369, 6.031, 6.431], [6.635, 0.676, 6.459], [5.216, 7.376, 6.436], [-2.843, 6.023, 6.468], [1.423, 0.671, 6.439], [-0.002, 7.378, 6.456], [3.798, 6.701, 8.696], [8.054, 1.345, 8.674], [0.006, -0.009, 8.72], [-1.428, 6.708, 8.678], [2.843, 1.335, 8.694], [5.225, -0.027, 8.644], [5.2, 7.411, 10.783], [-0.906, 1.93, 10.908], [1.401, 0.707, 10.774], [0.03, 7.381, 10.899], [4.291, 1.963, 10.75], [6.61, 0.649, 10.894], [3.708, 3.193, 12.812], [-1.694, 7.493, 12.791], [-2.802, 2.053, 12.793], [4.265, 2.009, 6.431], [8.531, -3.346, 6.459], [7.112, 3.354, 6.436], [-0.947, 2.001, 6.468], [3.319, -3.351, 6.439], [1.894, 3.356, 6.456], [5.694, 2.68, 8.696], [9.95, -2.676, 8.674], [1.902, -4.031, 8.72], [0.468, 2.686, 8.678], [4.739, -2.686, 8.694], [7.121, -4.048, 8.644], [7.096, 3.389, 10.782], [0.99, -2.092, 10.908], [3.297, -3.315, 10.774], [1.926, 3.359, 10.899], [6.187, -2.059, 10.75], [8.506, -3.373, 10.894], [5.604, -0.829, 12.812], [0.202, 3.471, 12.791], [-0.906, -1.969, 12.793]], "held_atoms": [0, 1, 2, 3, 4, 5, 6, 7, 8, 9, 10, 11, 12, 13, 14, 15, 16, 17, 18, 19, 20, 21, 22, 23], "kicked_atoms": [37, 44, 64], "direction_of_the_kick": [0, 0, 1], "moves_of_over_0.2_Å_by_the_end_of_the_trial_at_9.827_eV": {"Mo 37": [-0.79, 1.69, 4.83], "Cl 44": [-0.12, -0.32, 3.61], "Mo 58": [0.03, -0.21, 0.13], "Cl 64": [0.34, -0.14, 3.57]}}, "run_times": ["r²SCAN relaxation in VASP (66 atoms): 1,175 s on 32 vCPUs (Intel Xeon).", "single point in VASP (r²SCAN), 7 runs (63 to 66 atoms): 279 to 1,195 s each on 32 vCPUs (AMD EPYC, Intel Xeon).", "single points of a free atom or molecule in VASP, in several spin states (r²SCAN), 4 runs (3 atoms): 190 to 344 s each on 16 vCPUs (AMD EPYC, Intel Xeon).", "a leg of a r²SCAN trajectory in VASP, 11 runs (66 atoms): 2,346 to 6,671 s each on 32 vCPUs (AMD EPYC, Intel Xeon).", "single points in VASP (r²SCAN, r²SCAN+rVV10, PBEsol, RPBE), 2 runs (63 to 66 atoms): 359 to 370 s each on 32 vCPUs (Intel Xeon).", "single points of a free atom or molecule in VASP, in several spin states (r²SCAN, r²SCAN+rVV10, PBEsol, RPBE) (3 atoms): 231 s on 16 vCPUs (Intel Xeon).", "r²SCAN single point in VASP, with Bader's charges by critic2 (66 atoms): 312 s on 32 vCPUs (Intel Xeon)."]}